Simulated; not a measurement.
{"formula": "Ca3ZrSi2O9", "space_group": "P2_1/c", "property": "relaxed structure and ground state", "method": {"name": "r²SCAN+rVV10", "program": "dft", "in_general": "The crystal is relaxed with density functional theory in a plane-wave PAW code, using r²SCAN+rVV10, with spin. That is r²SCAN, a meta-GGA functional, with the nonlocal rVV10 term for dispersion forces. DFT starts from a learned potential's guess (PET-MAD or PET-OMat) where that lies near the starting structure, and from the starting structure too where the guess goes far. A few collinear magnetic orders are tried wherever a moment survives, and the relaxation keeps the starting symmetry unless such an order lowers it. All this is at 0 K, for perfectly ordered crystals, without zero-point energy, spin–orbit coupling or a Hubbard U."}, "values": {"volume_Å3_per_atom": 12.91, "density_g_per_cm3": 3.53, "formation_energy_eV_per_atom": -3.448, "cohesive_energy_eV_per_atom": 6.64, "band_gap_eV": 5.2, "least_direct_gap_eV": 5.28, "magnetic_order": "none"}, "structure": {"cell": {"a": 7.353, "b": 10.141, "c": 10.393, "beta": 91.05}, "sites": [["Ca", "4e", 0.1181, 0.1714, 0.0882], ["Ca", "4e", 0.3649, 0.0791, 0.3873], ["Ca", "4e", 0.3736, 0.6952, 0.3998], ["Zr", "4e", 0.1226, 0.5653, 0.1145], ["Si", "4e", 0.1672, 0.623, 0.6837], ["Si", "4e", 0.4011, 0.1347, 0.8089], ["O", "4e", 0.0857, 0.0056, 0.2538], ["O", "4e", 0.0955, 0.1113, 0.5116], ["O", "4e", 0.1052, 0.7366, 0.2442], ["O", "4e", 0.142, 0.6182, 0.5306], ["O", "4e", 0.3062, 0.5014, 0.2631], ["O", "4e", 0.3433, 0.6091, 0.0149], ["O", "4e", 0.3548, 0.235, 0.2245], ["O", "4e", 0.3789, 0.1673, 0.959], ["O", "4e", 0.3835, 0.6062, 0.7272]], "relaxed_in": "r²SCAN+rVV10", "starting_structure": "a measured one from the Crystallography Open Database", "before_relaxation": {"space_group": "P2_1/c", "cell": {"a": 7.36, "b": 10.177, "c": 10.451, "beta": 90.87}, "sites": [["Ca", "4e", 0.1198, 0.1744, 0.0884], ["Ca", "4e", 0.3699, 0.0807, 0.3845], ["Ca", "4e", 0.3753, 0.693, 0.4006], ["Zr", "4e", 0.1245, 0.5629, 0.1148], ["Si", "4e", 0.166, 0.624, 0.6811], ["Si", "4e", 0.4, 0.135, 0.8074], ["O", "4e", 0.0825, 0.0033, 0.2541], ["O", "4e", 0.0976, 0.1113, 0.5056], ["O", "4e", 0.1069, 0.7366, 0.2432], ["O", "4e", 0.1391, 0.6206, 0.531], ["O", "4e", 0.3119, 0.501, 0.2603], ["O", "4e", 0.3404, 0.609, 0.0117], ["O", "4e", 0.3557, 0.2356, 0.2253], ["O", "4e", 0.3791, 0.1636, 0.9566], ["O", "4e", 0.3824, 0.6058, 0.7243]]}}, "measured": ["Measured at an unlisted temperature: a = 7.360 Å, b = 10.177 Å, c = 10.451 Å and β = 90.87° (Journal of Solid State Chemistry, 1995; COD 9012205). The relaxed volume is 1.0% smaller. In the measured cell, the relaxed fractional coordinates put every atom within 0.07 Å of its measured place."], "notes_on_the_results": {"notes": ["Relaxed Ca₃ZrSi₂O₉: space group P2_1/c, 60 atoms in the primitive cell, 12.91 Å³ per atom, 3.53 g/cm³", "Neighbours: Ca1 has 7 O (6 at 2.32 to 2.50 and 1 at 3.00 Å). Ca2 has 8 O (7 at 2.32 to 2.68 and 1 at 3.01 Å). Ca3 has 7 O at 2.33 to 2.70 Å. Zr has 6 O at 1.99 to 2.20 Å [ZrO₆ octahedron, uneven bonds, angles 78 to 104°]. Si1 and Si2 have 4 O at 1.60 to 1.66 Å [SiO₄ tetrahedron, angles 99 to 117°]. O1 and O3 have 1 Si at 1.61 to 1.63 Å, 1 Zr at 2.16 to 2.20 Å (Si–O–Zr 116 to 142°) and 2 Ca at 2.42 to 2.57 Å. O2 has 2 Zr at 2.09 and 2.10 Å (101° apart) and 2 Ca at 2.35 and 2.41 Å. O4 has 1 Si at 1.60 Å and 3 Ca (1 at 2.32, 1 at 2.33 and 1 at 3.00 Å). O5 has 1 Si at 1.62 Å, 1 Zr at 2.13 Å (Si–O–Zr 138°) and 2 Ca at 2.47 and 3.01 Å. O6 has 1 Zr at 1.99 Å and 3 Ca (2 at 2.33 and 1 at 2.38 Å). O7 has 1 Si at 1.62 Å and 3 Ca (2 at 2.32 and 1 at 2.43 Å). O8 has 1 Si at 1.60 Å and 3 Ca (1 at 2.33, 1 at 2.36 and 1 at 2.68 Å). O9 has 2 Si at 1.65 and 1.66 Å (147° apart) and 2 Ca at 2.52 and 2.70 Å. The shortest Ca–Si distance is 3.03 Å, Si–Si 3.18 Å, Zr–Zr 3.24 Å, Zr–Si 3.26 Å, Ca–Zr 3.32 Å and Ca–Ca 3.44 Å.", "Formation energy: −3.448 eV per atom, from fcc Ca (space group Fm-3m), ω-Zr (space group P6/mmm, lower in r²SCAN+rVV10 than its usual form), Si (space group Fd-3m) and O₂ molecules.", "Magnetism: no moments survive from a start with parallel spins.", "Band gap (r²SCAN+rVV10): 5.20 eV, indirect, from a point near k = (0.5, 0.26, 0) to Γ. The least direct gap is 5.28 eV, at a point near k = (0.5, 0.33, 0). Here k is in the reciprocal axes of the conventional cell."]}, "run_times": {"this_calculation": ["The learned potential PET-MAD, first guess at the structure, which DFT may not use (60 atoms): 19 s on 4 vCPUs (AMD EPYC).", "r²SCAN+rVV10 single point, 2 runs (60 atoms): 20 s (12 k-points, spin-polarised) and 33 s (54 k-points) on 16 vCPUs.", "r²SCAN+rVV10 relaxation (60 atoms, 12 k-points, 7 steps): 21 s on 16 vCPUs (AMD EPYC).", "r²SCAN+rVV10 single point with band energies, 2 runs (60 atoms, 12 k-points): 22 s (bands at 15 k-points) and 47 s (bands at 60 k-points) on 16 vCPUs.", "Together these used 39 vCPU-minutes."]}}